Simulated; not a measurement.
{"series": "Core levels after adsorption of SiMe3Cl on monoclinic HfO₂(-111)", "what_changes": "how the surface is ended", "about": "These values are gathered from the members' own records, and the series may have further members that aren't given here. A pair of members is compared in the methods that have both. The methods disagree on it if two put it in opposite orders, each by more than any stated margin, and it's otherwise too close to tell if one is within that margin. Signs are counted likewise. A percentage is null where the mean size is within the margin. Agreement between methods doesn't show that they're right.", "quantities": [{"quantity": "Si 2p3/2 binding energy from the clean face's vacuum level, in eV", "methods_and_checks": ["Plane-wave PAW DFT in VASP 6.6.1, as the difference of total energies with and without a core hole, corrected on a surface for the hole's periodic images. Each functional takes the same structure, which r²SCAN+rVV10 in our DFT code relaxed, mostly from a learned potential's proposal. Each element's binding energies are tied to one measured line, so the functionals' agreement on their size shows little, and it's their changes between members that test them. The runs have a frozen core, and on our test molecules r²SCAN's 2p shifts of Al, Si, P and S were on average 6 to 7% larger than all-electron PySCF's, by up to 0.6 eV, and some metals' were off by as large a share or more. A small shift whose initial- and final-state parts nearly cancel can be off by a larger one. A member with unlike atoms of an element gives the sort that its note names. Unless the quantity names an element, that atom can be of another element from one member to the next, as the one that binds comes first. Outside metals each face has its own zero, its vacuum level, so a change of binding energy between faces includes that of their potentials, and spectra wouldn't show it as it stands. Members can differ in their site and coverage, and their own records have the known errors."], "members": [{"member": "bare monoclinic HfO₂(-111)", "note": "2p3/2 of Si in SiMe3Cl, bonded to 3 C and Cl; its sort is unchecked against measurements", "r²SCAN": 106.85, "HSE06": 106.91, "PBEsol": 106.77}, {"member": "fluorinated monoclinic HfO₂(-111), with 18.3 F per nm²", "note": "2p3/2 of Si in SiMe3Cl, bonded to 3 C and Cl; its sort is unchecked against measurements", "r²SCAN": 108.08, "HSE06": 108.19, "PBEsol": 107.96}, {"member": "hydroxylated monoclinic HfO₂(-111), with 2.3 terminal OH and 2.3 bridging OH per nm²", "note": "2p3/2 of Si in SiMe3Cl, bonded to 3 C and Cl; its sort is unchecked against measurements", "r²SCAN": 106.77, "HSE06": 106.82, "PBEsol": 106.68}, {"member": "hydroxylated monoclinic HfO₂(-111), with 2.3 terminal OH, 2.3 bridging OH and 2.3 H₂O per nm²", "note": "2p3/2 of Si in SiMe3Cl, bonded to 3 C and Cl; its sort is unchecked against measurements", "r²SCAN": 106.55, "HSE06": 106.61, "PBEsol": 106.46}], "agreement": {"margin": 0.1, "all methods": {"on_each_member's_sign": {"agree": 4, "disagree": 0}, "on_each_pair's_order": {"agree": 5, "disagree": 0, "too_close_to_tell": 1}}, "HSE06 against r²SCAN": {"on_each_member's_sign": {"agree": 4, "disagree": 0}, "on_each_pair's_order": {"agree": 5, "disagree": 0, "too_close_to_tell": 1}, "mean_difference": 0.07, "mean_absolute_difference_as_percent_of_the_mean_size": 0.1, "mean_absolute_difference_in_changes_between_members_as_percent_of_their_mean_size": 3.9}, "PBEsol against r²SCAN": {"on_each_member's_sign": {"agree": 4, "disagree": 0}, "on_each_pair's_order": {"agree": 5, "disagree": 0, "too_close_to_tell": 1}, "mean_difference": -0.095, "mean_absolute_difference_as_percent_of_the_mean_size": 0.1, "mean_absolute_difference_in_changes_between_members_as_percent_of_their_mean_size": 2.6}}}, {"quantity": "shift from free SiMe3Cl's Si bonded to 3 C and Cl, in eV", "methods_and_checks": ["Plane-wave PAW DFT in VASP 6.6.1, as the difference of total energies with and without a core hole, corrected on a surface for the hole's periodic images. Each functional takes the same structure, which r²SCAN+rVV10 in our DFT code relaxed, mostly from a learned potential's proposal. Each element's binding energies are tied to one measured line, so the functionals' agreement on their size shows little, and it's their changes between members that test them. The runs have a frozen core, and on our test molecules r²SCAN's 2p shifts of Al, Si, P and S were on average 6 to 7% larger than all-electron PySCF's, by up to 0.6 eV, and some metals' were off by as large a share or more. A small shift whose initial- and final-state parts nearly cancel can be off by a larger one. A member with unlike atoms of an element gives the sort that its note names. Unless the quantity names an element, that atom can be of another element from one member to the next, as the one that binds comes first. Outside metals each face has its own zero, its vacuum level, so a change of binding energy between faces includes that of their potentials, and spectra wouldn't show it as it stands. Members can differ in their site and coverage, and their own records have the known errors."], "members": [{"member": "bare monoclinic HfO₂(-111)", "note": "2p3/2 of Si in SiMe3Cl, bonded to 3 C and Cl; counted from free SiMe3Cl's Si bonded to 3 C and Cl; its sort is unchecked against measurements", "r²SCAN": -0.06, "HSE06": -0.04, "PBEsol": -0.13}, {"member": "fluorinated monoclinic HfO₂(-111), with 18.3 F per nm²", "note": "2p3/2 of Si in SiMe3Cl, bonded to 3 C and Cl; counted from free SiMe3Cl's Si bonded to 3 C and Cl; its sort is unchecked against measurements", "r²SCAN": 1.17, "HSE06": 1.24, "PBEsol": 1.07}, {"member": "hydroxylated monoclinic HfO₂(-111), with 2.3 terminal OH and 2.3 bridging OH per nm²", "note": "2p3/2 of Si in SiMe3Cl, bonded to 3 C and Cl; counted from free SiMe3Cl's Si bonded to 3 C and Cl; its sort is unchecked against measurements", "r²SCAN": -0.15, "HSE06": -0.13, "PBEsol": -0.21}, {"member": "hydroxylated monoclinic HfO₂(-111), with 2.3 terminal OH, 2.3 bridging OH and 2.3 H₂O per nm²", "note": "2p3/2 of Si in SiMe3Cl, bonded to 3 C and Cl; counted from free SiMe3Cl's Si bonded to 3 C and Cl; its sort is unchecked against measurements", "r²SCAN": -0.37, "HSE06": -0.34, "PBEsol": -0.43}], "agreement": {"margin": 0.1, "all methods": {"on_each_member's_sign": {"agree": 3, "disagree": 0, "too_close_to_tell": 1}, "on_each_pair's_order": {"agree": 5, "disagree": 0, "too_close_to_tell": 1}}, "HSE06 against r²SCAN": {"on_each_member's_sign": {"agree": 3, "disagree": 0, "too_close_to_tell": 1}, "on_each_pair's_order": {"agree": 5, "disagree": 0, "too_close_to_tell": 1}, "mean_difference": 0.035, "mean_absolute_difference_as_percent_of_the_mean_size": 8.0, "mean_absolute_difference_in_changes_between_members_as_percent_of_their_mean_size": 3.4}, "PBEsol against r²SCAN": {"on_each_member's_sign": {"agree": 3, "disagree": 0, "too_close_to_tell": 1}, "on_each_pair's_order": {"agree": 5, "disagree": 0, "too_close_to_tell": 1}, "mean_difference": -0.0725, "mean_absolute_difference_as_percent_of_the_mean_size": 16.6, "mean_absolute_difference_in_changes_between_members_as_percent_of_their_mean_size": 2.8}}}, {"quantity": "Cl 2p3/2 binding energy from the clean face's vacuum level, in eV", "methods_and_checks": ["Plane-wave PAW DFT in VASP 6.6.1, as the difference of total energies with and without a core hole, corrected on a surface for the hole's periodic images. Each functional takes the same structure, which r²SCAN+rVV10 in our DFT code relaxed, mostly from a learned potential's proposal. Each element's binding energies are tied to one measured line, so the functionals' agreement on their size shows little, and it's their changes between members that test them. The runs have a frozen core, and on our test molecules r²SCAN's 2p shifts of Al, Si, P and S were on average 6 to 7% larger than all-electron PySCF's, by up to 0.6 eV, and some metals' were off by as large a share or more. A small shift whose initial- and final-state parts nearly cancel can be off by a larger one. A member with unlike atoms of an element gives the sort that its note names. Unless the quantity names an element, that atom can be of another element from one member to the next, as the one that binds comes first. Outside metals each face has its own zero, its vacuum level, so a change of binding energy between faces includes that of their potentials, and spectra wouldn't show it as it stands. Members can differ in their site and coverage, and their own records have the known errors."], "members": [{"member": "bare monoclinic HfO₂(-111)", "note": "2p3/2 of Cl in SiMe3Cl, bonded to Si, and to Hf of the surface; its sort is unchecked against measurements", "r²SCAN": 205.44, "HSE06": 205.42, "PBEsol": 205.36}, {"member": "fluorinated monoclinic HfO₂(-111), with 18.3 F per nm²", "note": "2p3/2 of Cl in SiMe3Cl, bonded to Si, and to Hf of the surface; its sort is unchecked against measurements", "r²SCAN": 206.8, "HSE06": 206.86, "PBEsol": 206.66}, {"member": "hydroxylated monoclinic HfO₂(-111), with 2.3 terminal OH and 2.3 bridging OH per nm²", "note": "2p3/2 of Cl in SiMe3Cl, bonded to Si, and to Hf of the surface; its sort is unchecked against measurements", "r²SCAN": 205.27, "HSE06": 205.26, "PBEsol": 205.2}, {"member": "hydroxylated monoclinic HfO₂(-111), with 2.3 terminal OH, 2.3 bridging OH and 2.3 H₂O per nm²", "note": "2p3/2 of Cl in SiMe3Cl, bonded to Si, and to Hf of the surface; its sort is unchecked against measurements", "r²SCAN": 205.0, "HSE06": 204.98, "PBEsol": 204.93}], "agreement": {"margin": 0.1, "all methods": {"on_each_member's_sign": {"agree": 4, "disagree": 0}, "on_each_pair's_order": {"agree": 6, "disagree": 0}}, "HSE06 against r²SCAN": {"on_each_member's_sign": {"agree": 4, "disagree": 0}, "on_each_pair's_order": {"agree": 6, "disagree": 0}, "mean_difference": 0.0025, "mean_absolute_difference_as_percent_of_the_mean_size": 0.0, "mean_absolute_difference_in_changes_between_members_as_percent_of_their_mean_size": 4.5}, "PBEsol against r²SCAN": {"on_each_member's_sign": {"agree": 4, "disagree": 0}, "on_each_pair's_order": {"agree": 6, "disagree": 0}, "mean_difference": -0.09, "mean_absolute_difference_as_percent_of_the_mean_size": 0.0, "mean_absolute_difference_in_changes_between_members_as_percent_of_their_mean_size": 3.9}}}, {"quantity": "shift from free SiMe3Cl's Cl bonded to Si, in eV", "methods_and_checks": ["Plane-wave PAW DFT in VASP 6.6.1, as the difference of total energies with and without a core hole, corrected on a surface for the hole's periodic images. Each functional takes the same structure, which r²SCAN+rVV10 in our DFT code relaxed, mostly from a learned potential's proposal. Each element's binding energies are tied to one measured line, so the functionals' agreement on their size shows little, and it's their changes between members that test them. The runs have a frozen core, and on our test molecules r²SCAN's 2p shifts of Al, Si, P and S were on average 6 to 7% larger than all-electron PySCF's, by up to 0.6 eV, and some metals' were off by as large a share or more. A small shift whose initial- and final-state parts nearly cancel can be off by a larger one. A member with unlike atoms of an element gives the sort that its note names. Unless the quantity names an element, that atom can be of another element from one member to the next, as the one that binds comes first. Outside metals each face has its own zero, its vacuum level, so a change of binding energy between faces includes that of their potentials, and spectra wouldn't show it as it stands. Members can differ in their site and coverage, and their own records have the known errors."], "members": [{"member": "bare monoclinic HfO₂(-111)", "note": "2p3/2 of Cl in SiMe3Cl, bonded to Si, and to Hf of the surface; counted from free SiMe3Cl's Cl bonded to Si; its sort is unchecked against measurements", "r²SCAN": 0.12, "HSE06": 0.12, "PBEsol": 0.04}, {"member": "fluorinated monoclinic HfO₂(-111), with 18.3 F per nm²", "note": "2p3/2 of Cl in SiMe3Cl, bonded to Si, and to Hf of the surface; counted from free SiMe3Cl's Cl bonded to Si; its sort is unchecked against measurements", "r²SCAN": 1.48, "HSE06": 1.56, "PBEsol": 1.34}, {"member": "hydroxylated monoclinic HfO₂(-111), with 2.3 terminal OH and 2.3 bridging OH per nm²", "note": "2p3/2 of Cl in SiMe3Cl, bonded to Si, and to Hf of the surface; counted from free SiMe3Cl's Cl bonded to Si; its sort is unchecked against measurements", "r²SCAN": -0.05, "HSE06": -0.04, "PBEsol": -0.12}, {"member": "hydroxylated monoclinic HfO₂(-111), with 2.3 terminal OH, 2.3 bridging OH and 2.3 H₂O per nm²", "note": "2p3/2 of Cl in SiMe3Cl, bonded to Si, and to Hf of the surface; counted from free SiMe3Cl's Cl bonded to Si; its sort is unchecked against measurements", "r²SCAN": -0.33, "HSE06": -0.32, "PBEsol": -0.4}], "agreement": {"margin": 0.1, "all methods": {"on_each_member's_sign": {"agree": 2, "disagree": 0, "too_close_to_tell": 2}, "on_each_pair's_order": {"agree": 6, "disagree": 0}}, "HSE06 against r²SCAN": {"on_each_member's_sign": {"agree": 3, "disagree": 0, "too_close_to_tell": 1}, "on_each_pair's_order": {"agree": 6, "disagree": 0}, "mean_difference": 0.025, "mean_absolute_difference_as_percent_of_the_mean_size": 5.1, "mean_absolute_difference_in_changes_between_members_as_percent_of_their_mean_size": 4.3}, "PBEsol against r²SCAN": {"on_each_member's_sign": {"agree": 2, "disagree": 0, "too_close_to_tell": 2}, "on_each_pair's_order": {"agree": 6, "disagree": 0}, "mean_difference": -0.09, "mean_absolute_difference_as_percent_of_the_mean_size": 18.2, "mean_absolute_difference_in_changes_between_members_as_percent_of_their_mean_size": 3.9}}}, {"quantity": "C 1s binding energy from the clean face's vacuum level, in eV", "methods_and_checks": ["Plane-wave PAW DFT in VASP 6.6.1, as the difference of total energies with and without a core hole, corrected on a surface for the hole's periodic images. Each functional takes the same structure, which r²SCAN+rVV10 in our DFT code relaxed, mostly from a learned potential's proposal. Each element's binding energies are tied to one measured line, so the functionals' agreement on their size shows little, and it's their changes between members that test them. The runs have a frozen core, and on our test molecules r²SCAN's 2p shifts of Al, Si, P and S were on average 6 to 7% larger than all-electron PySCF's, by up to 0.6 eV, and some metals' were off by as large a share or more. A small shift whose initial- and final-state parts nearly cancel can be off by a larger one. A member with unlike atoms of an element gives the sort that its note names. Unless the quantity names an element, that atom can be of another element from one member to the next, as the one that binds comes first. Outside metals each face has its own zero, its vacuum level, so a change of binding energy between faces includes that of their potentials, and spectra wouldn't show it as it stands. Members can differ in their site and coverage, and their own records have the known errors."], "members": [{"member": "bare monoclinic HfO₂(-111)", "note": "1s of C in SiMe3Cl, bonded to 3 H and Si; its sort is unchecked against measurements", "r²SCAN": 290.23, "HSE06": 290.27, "PBEsol": 290.23}, {"member": "fluorinated monoclinic HfO₂(-111), with 18.3 F per nm²", "note": "1s of C in SiMe3Cl, bonded to 3 H and Si; its sort is unchecked against measurements", "r²SCAN": 290.97, "HSE06": 291.05, "PBEsol": 290.93}, {"member": "hydroxylated monoclinic HfO₂(-111), with 2.3 terminal OH and 2.3 bridging OH per nm²", "note": "1s of C in SiMe3Cl, bonded to 3 H and Si; its sort is unchecked against measurements", "r²SCAN": 289.53, "HSE06": 289.57, "PBEsol": 289.51}, {"member": "hydroxylated monoclinic HfO₂(-111), with 2.3 terminal OH, 2.3 bridging OH and 2.3 H₂O per nm²", "note": "1s of C in SiMe3Cl, bonded to 3 H and Si; its sort is unchecked against measurements", "r²SCAN": 289.73, "HSE06": 289.78, "PBEsol": 289.72}], "agreement": {"margin": 0.1, "all methods": {"on_each_member's_sign": {"agree": 4, "disagree": 0}, "on_each_pair's_order": {"agree": 6, "disagree": 0}}, "HSE06 against r²SCAN": {"on_each_member's_sign": {"agree": 4, "disagree": 0}, "on_each_pair's_order": {"agree": 6, "disagree": 0}, "mean_difference": 0.0525, "mean_absolute_difference_as_percent_of_the_mean_size": 0.0, "mean_absolute_difference_in_changes_between_members_as_percent_of_their_mean_size": 2.7}, "PBEsol against r²SCAN": {"on_each_member's_sign": {"agree": 4, "disagree": 0}, "on_each_pair's_order": {"agree": 6, "disagree": 0}, "mean_difference": -0.0175, "mean_absolute_difference_as_percent_of_the_mean_size": 0.0, "mean_absolute_difference_in_changes_between_members_as_percent_of_their_mean_size": 2.7}}}, {"quantity": "shift from free SiMe3Cl's C bonded to 3 H and Si, in eV", "methods_and_checks": ["Plane-wave PAW DFT in VASP 6.6.1, as the difference of total energies with and without a core hole, corrected on a surface for the hole's periodic images. Each functional takes the same structure, which r²SCAN+rVV10 in our DFT code relaxed, mostly from a learned potential's proposal. Each element's binding energies are tied to one measured line, so the functionals' agreement on their size shows little, and it's their changes between members that test them. The runs have a frozen core, and on our test molecules r²SCAN's 2p shifts of Al, Si, P and S were on average 6 to 7% larger than all-electron PySCF's, by up to 0.6 eV, and some metals' were off by as large a share or more. A small shift whose initial- and final-state parts nearly cancel can be off by a larger one. A member with unlike atoms of an element gives the sort that its note names. Unless the quantity names an element, that atom can be of another element from one member to the next, as the one that binds comes first. Outside metals each face has its own zero, its vacuum level, so a change of binding energy between faces includes that of their potentials, and spectra wouldn't show it as it stands. Members can differ in their site and coverage, and their own records have the known errors."], "members": [{"member": "bare monoclinic HfO₂(-111)", "note": "1s of C in SiMe3Cl, bonded to 3 H and Si; counted from free SiMe3Cl's C bonded to 3 H and Si; its sort is unchecked against measurements", "r²SCAN": 0.08, "HSE06": 0.1, "PBEsol": 0.03}, {"member": "fluorinated monoclinic HfO₂(-111), with 18.3 F per nm²", "note": "1s of C in SiMe3Cl, bonded to 3 H and Si; counted from free SiMe3Cl's C bonded to 3 H and Si; its sort is unchecked against measurements", "r²SCAN": 0.82, "HSE06": 0.88, "PBEsol": 0.74}, {"member": "hydroxylated monoclinic HfO₂(-111), with 2.3 terminal OH and 2.3 bridging OH per nm²", "note": "1s of C in SiMe3Cl, bonded to 3 H and Si; counted from free SiMe3Cl's C bonded to 3 H and Si; its sort is unchecked against measurements", "r²SCAN": -0.62, "HSE06": -0.6, "PBEsol": -0.68}, {"member": "hydroxylated monoclinic HfO₂(-111), with 2.3 terminal OH, 2.3 bridging OH and 2.3 H₂O per nm²", "note": "1s of C in SiMe3Cl, bonded to 3 H and Si; counted from free SiMe3Cl's C bonded to 3 H and Si; its sort is unchecked against measurements", "r²SCAN": -0.42, "HSE06": -0.39, "PBEsol": -0.47}], "agreement": {"margin": 0.1, "all methods": {"on_each_member's_sign": {"agree": 3, "disagree": 0, "too_close_to_tell": 1}, "on_each_pair's_order": {"agree": 6, "disagree": 0}}, "HSE06 against r²SCAN": {"on_each_member's_sign": {"agree": 3, "disagree": 0, "too_close_to_tell": 1}, "on_each_pair's_order": {"agree": 6, "disagree": 0}, "mean_difference": 0.0325, "mean_absolute_difference_as_percent_of_the_mean_size": 6.7, "mean_absolute_difference_in_changes_between_members_as_percent_of_their_mean_size": 2.7}, "PBEsol against r²SCAN": {"on_each_member's_sign": {"agree": 3, "disagree": 0, "too_close_to_tell": 1}, "on_each_pair's_order": {"agree": 6, "disagree": 0}, "mean_difference": -0.06, "mean_absolute_difference_as_percent_of_the_mean_size": 12.4, "mean_absolute_difference_in_changes_between_members_as_percent_of_their_mean_size": 2.1}}}, {"quantity": "shift from the substrate's own line, of a surface atom that the species has changed, in eV", "methods_and_checks": ["Plane-wave PAW DFT in VASP 6.6.1, as the difference of total energies with and without a core hole, corrected on a surface for the hole's periodic images. Each functional takes the same structure, which r²SCAN+rVV10 in our DFT code relaxed, mostly from a learned potential's proposal. Each element's binding energies are tied to one measured line, so the functionals' agreement on their size shows little, and it's their changes between members that test them. The runs have a frozen core, and on our test molecules r²SCAN's 2p shifts of Al, Si, P and S were on average 6 to 7% larger than all-electron PySCF's, by up to 0.6 eV, and some metals' were off by as large a share or more. A small shift whose initial- and final-state parts nearly cancel can be off by a larger one. A member with unlike atoms of an element gives the sort that its note names. Unless the quantity names an element, that atom can be of another element from one member to the next, as the one that binds comes first. Outside metals each face has its own zero, its vacuum level, so a change of binding energy between faces includes that of their potentials, and spectra wouldn't show it as it stands. Members can differ in their site and coverage, and their own records have the known errors."], "members": [{"member": "bare monoclinic HfO₂(-111)", "note": "4f7/2 of surface Hf bonded to 6 O, and to Cl of the species; its sort is unchecked against measurements", "r²SCAN": 0.17, "HSE06": 0.2, "PBEsol": 0.16}, {"member": "fluorinated monoclinic HfO₂(-111), with 18.3 F per nm²", "note": "4f7/2 of surface Hf bonded to 3 O and 3 F, and to Cl of the species; its sort is unchecked against measurements", "r²SCAN": 0.86, "HSE06": 0.89, "PBEsol": 0.8}, {"member": "hydroxylated monoclinic HfO₂(-111), with 2.3 terminal OH and 2.3 bridging OH per nm²", "note": "4f7/2 of surface Hf bonded to 6 O, and to Cl of the species; its sort is unchecked against measurements", "r²SCAN": 0.29, "HSE06": 0.32, "PBEsol": 0.27}, {"member": "hydroxylated monoclinic HfO₂(-111), with 2.3 terminal OH, 2.3 bridging OH and 2.3 H₂O per nm²", "note": "4f7/2 of surface Hf bonded to 6 O, and to Cl of the species; its sort is unchecked against measurements", "r²SCAN": 0.32, "HSE06": 0.35, "PBEsol": 0.3}], "agreement": {"margin": 0.1, "all methods": {"on_each_member's_sign": {"agree": 4, "disagree": 0}, "on_each_pair's_order": {"agree": 5, "disagree": 0, "too_close_to_tell": 1}}, "HSE06 against r²SCAN": {"on_each_member's_sign": {"agree": 4, "disagree": 0}, "on_each_pair's_order": {"agree": 5, "disagree": 0, "too_close_to_tell": 1}, "mean_difference": 0.03, "mean_absolute_difference_as_percent_of_the_mean_size": 7.3, "mean_absolute_difference_in_changes_between_members_as_percent_of_their_mean_size": 0.0}, "PBEsol against r²SCAN": {"on_each_member's_sign": {"agree": 4, "disagree": 0}, "on_each_pair's_order": {"agree": 5, "disagree": 0, "too_close_to_tell": 1}, "mean_difference": -0.0275, "mean_absolute_difference_as_percent_of_the_mean_size": 6.7, "mean_absolute_difference_in_changes_between_members_as_percent_of_their_mean_size": 7.1}}}]}